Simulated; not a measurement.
{"formula": "Al0.933Ru0.067As", "space_group": "F-43m", "property": "random alloy", "of": {"alloy": "Al1-xRuxAs", "x": 0.067}, "method": {"name": "r²SCAN on a special quasirandom cell of 60 atoms, at 0 K and without the entropy of mixing; the gap is HSE06's without spin–orbit coupling, from that cell's highest filled level to its lowest empty one", "program": "The DFT code, and icet 4.0 for the arrangement", "known_error": "In our tests on 13 compounds of Ru, Rh or Os without moments, to which it gave under 2.3 eV, HSE06's gap was always wider than the measured one, by 0.35 eV on average."}, "notes": ["The gap is that of one small arrangement, whose outermost levels may lie on a few atoms, so it can differ in a larger cell.", "Al and Ru differ by an odd number of valence electrons. The cell has no spin and no defect to compensate that, where a real alloy may trap or compensate its carriers.", "In our tests two codes' mixing energies differed by up to 1.3 meV per atom, which here would be 0.04 eV in the interaction parameter.", "The cell holds only 2 Ru atoms, so it is a rough stand-in for a random alloy.", "The distances are means over each shared site's 4 nearest atoms.", "The formation energy is relative to fcc Al, hcp Ru and black As (not its usual form)."], "structure": {"cell": {"a": 5.669}, "sites": [[{"Al": 0.933, "Ru": 0.067}, "4a", 0, 0, 0], ["As", "4c", 0.25, 0.25, 0.25]], "relaxed_in": "r²SCAN", "starting_structure": "one between the relaxed AlAs and RuAs, both begun in the structure of AlAs, which is a measured one from the Crystallography Open Database"}, "values": {"band_gap_eV": 0.93, "mixing_energy_meV_per_atom": 44.5, "interaction_parameter_eV_per_shared_site": 1.43, "formation_energy_eV_per_atom": -0.536, "density_g_per_cm3": 3.9, "volume_Å3_per_atom": 22.77, "volume_above_vegards_law_percent": 0.4, "mean_nearest_neighbour_distances_Å": {"Al–As": 2.46, "Ru–As": 2.38}}, "ground_state": {"method": "r²SCAN", "program": "dft", "energy_above_hull_meV_per_atom": 81}, "notes_on_the_results": {"notes": ["Among measured and predicted phases the hull is of AlAs (F-43m), RuAs2 (Pnnm) and Ru2Al3 (I4/mmm), and lies 37 meV per atom below the end members in this structure, from which the mixing energy is taken.", "Neither end member was found to have moments, and the cell was calculated without spin. Another cell, which was started with parallel spins on Ru, gave a mixing energy of 47.0 meV per atom, at x = 0.0667.", "The structure is the supercell's average, in AlAs's symmetry, and the atoms lie up to 0.20 Å from its sites. A learned potential took the relaxation's first steps, and DFT finished it."]}, "run_times": {"this_property": ["r²SCAN single point, 2 runs (2 atoms): 5 s (6×6×6 k-mesh, spin-polarised) and 5 s (9×9×9 k-mesh) on 4 vCPUs (Intel Xeon).", "r²SCAN relaxation (2 atoms, 6×6×6 k-mesh, 4 steps): 3 s on 4 vCPUs (Intel Xeon).", "r²SCAN single point with band energies, 4 runs (2 atoms, 6×6×6 k-mesh): from 3 s (bands at 12 k-points) to 4 s (bands at 11 k-points) on 4 vCPUs (Intel Xeon), summing to 15 s.", "The learned potential PET-MAD, first guess at the structure, which DFT may not use (2 atoms): 15 s on 4 vCPUs (AMD EPYC).", "r²SCAN single point, 9 runs: from 5 s (2 atoms, 6×6×6 k-mesh, spin-polarised) to 11 s (4 atoms, 864 k-points, spin-polarised, light settings) on 4 vCPUs (AMD EPYC), summing to 63 s.", "r²SCAN single point, 2 runs (60 atoms): 4.2 min (140 k-points) and 9.9 min (150 k-points, spin-polarised) on 16 vCPUs (AMD EPYC).", "r²SCAN relaxation, 5 runs (2 atoms): from 5 s (1,024 k-points, 2 steps) to 13 s (17×17×17 k-mesh, 4 steps) on 4 vCPUs (AMD EPYC), summing to 49 s.", "r²SCAN relaxation, 2 runs (60 atoms, 36 k-points): 2.0 min (6 steps) and 7.4 min (spin-polarised, 5 steps) on 16 vCPUs (AMD EPYC).", "r²SCAN single point with band energies (2 atoms, 10×10×10 k-mesh, bands at 177 k-points): 6 s on 4 vCPUs (AMD EPYC).", "r²SCAN single point with band energies, 3 runs (60 atoms, 3×3×3 k-mesh): from 87 s (bands at 15 k-points) to 3.8 min (bands at 81 k-points) on 16 vCPUs (AMD EPYC), summing to 9.0 min.", "The learned potential PET-OMat, relaxations of the shaken end members, with the choice of their supercell (60 atoms): 4.0 min on 4 vCPUs (AMD EPYC).", "icet and the learned potential PET-OMat, search for a special quasirandom structure, and its relaxation to start DFT from (60 atoms): 43 s on 4 vCPUs (AMD EPYC).", "HSE06 single point with band energies (60 atoms, 8 k-points, bands at 3 k-points): 2.5 min on 32 vCPUs (AMD EPYC).", "Together these used 10 vCPU-hours.", "Its runs, timed or not, include those on its pure end members."]}}